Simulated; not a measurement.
{"formula": "Pt2Si", "space_group": "P-62m", "property": "pair of antisites", "of": {"defect": "Pt and Si on each other's sites", "charge": 0}, "method": {"name": "r²SCAN supercell, relaxed in a fixed cell", "program": "dft", "known_error": "It wasn't checked against measurement; in seven tests a larger cell changed it by up to 0.34 eV, and may change it by more where the two atoms aren't neighbours or leave their sites."}, "notes": ["An element's sites are numbered in the order in which the structure lists them.", "The values leave out spin–orbit coupling.", "The remaining notes are on the crystal's structure and ground state.", "A real form can lie above another if it is made at high pressure or temperature. DFT can also misrank two forms, as r²SCAN puts rutile above anatase, and hcp Co above bcc."], "values": {"energy_to_exchange_two_nearby_atoms_eV": null}, "structure": {"cell": {"a": 6.473, "c": 3.612}, "sites": [["Pt", "3f", 0.3814, 0, 0], ["Pt", "3g", 0.7238, 0, 0.5], ["Si", "1a", 0, 0, 0], ["Si", "2d", "1/3", "2/3", 0.5]], "relaxed_in": "r²SCAN", "starting_structure": "a calculated one from the Materials Project"}, "ground_state": {"method": "r²SCAN", "program": "dft", "energy_above_hull_meV_per_atom": 122, "magnetic_order": "none"}, "notes_on_the_results": {"notes": ["Its energy isn't settled. Of the 8 atoms over 5.0 Å away, it moves 2 by more than the 0.5 Å that is allowed. The largest such move is Si's 1.08 Å, so the supercell may be too small for it, or the crystal unstable. The crystal itself has a lower form, into which the defect lets it relax. With both atoms back on their own sites, the supercell of 54 atoms relaxes to 15 meV per atom under the crystal, or 0.80 eV in all. There Si has moved furthest, by 0.90 Å, and to within 0.1 Å the space group is P-3. A pair that lies 0.51 eV above the cheapest fails a check. Of the 7 atoms over 5.2 Å away, it moves 2 by more than the 0.5 Å that is allowed. The largest such move is Si's 0.79 Å, so the supercell may be too small for it, or the crystal unstable. The crystal itself has a lower form, into which the defect lets it relax. With both atoms back on their own sites, the supercell of 54 atoms relaxes to 4 meV per atom under the crystal, or 0.21 eV in all. There Pt has moved furthest, by 1.28 Å, and to within 0.1 Å the space group is P1. In a metal, so small a gain may come from the sampling of k-points. In a supercell of 54 atoms that repeats every 9.7 Å, the calculation gave 1.32 eV for the exchange of Pt1–Si2 (4.83 Å). The swap is set against the supercell relaxed without it, which lies 0.80 eV under the undistorted crystal. A lone swap's energy in this crystal may be very different, so nothing here counts as a value. A learned potential (PET-OMat) gave DFT its first guess.", "The remaining notes are on the crystal's structure and ground state.", "The crystal lies 122 meV per atom above another structure of this formula, a measured one (COD 1539010) in space group I4/mmm."]}, "run_times": {"this_property": ["The learned potential PET-OMat, relaxations of a supercell with an antisite pair, 2 runs (54 atoms): 55 s (4 defect positions) and 58 s (1 defect position) on 16 vCPUs (AMD EPYC).", "r²SCAN relaxation in a fixed cell, 4 runs (54 atoms, 3×3×3 k-mesh): from 6 s (8 steps) to 11 s (20 steps) on one H100 GPU, summing to 31 s.", "r²SCAN relaxation in a fixed cell (54 atoms, 3×3×3 k-mesh, 9 steps): 3.8 min on 4 vCPUs (AMD EPYC 9R45).", "r²SCAN relaxation in a fixed cell (54 atoms, 3×3×3 k-mesh, 8 steps): 85 s on 16 vCPUs (AMD EPYC).", "r²SCAN single point, 6 runs: from 6 s (9 atoms, 162 k-points) to 7.7 min (54 atoms, 3×3×3 k-mesh, spin-polarised) on 4 vCPUs, summing to 27 min.", "r²SCAN single point, 5 runs (54 atoms): from 5 s (3×3×3 k-mesh, spin-polarised) to 9 s (175 k-points) on one H100 GPU, summing to 37 s.", "r²SCAN single point, 3 runs (54 atoms): from 97 s (3×3×3 k-mesh, spin-polarised) to 3.8 min (175 k-points) on 16 vCPUs (AMD EPYC), summing to 7.0 min.", "Together these used 4.8 vCPU-hours and 69 s of an H100.", "Its runs, timed or not, include those on the perfect crystal."]}}